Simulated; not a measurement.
{"formula": "Rb3TlAt4", "space_group": "I4/mmm", "property": "electric field gradients and quadrupole couplings", "method": {"name": "r²SCAN+rVV10", "program": "dft", "known_error": "In our tests on 74 crystals, 83 quadrupole couplings of various elements lay typically 10% from the measured ones, and within 25% four times in five, though small ones can be far off."}, "notes": ["The gradients are for atoms at rest. Vzz is the tensor's principal value of largest size. A coupling is the size of eQVzz/h, for the isotope's tabulated quadrupole moment Q (Stone, IAEA, INDC(NDS)-0833, 2021). A site's number counts its element's sites in the structure's order.", "Spin–orbit coupling is left out, which can move the gradients at and beside Tl and At. In our tests it moved some heavy elements' by next to nothing, and Bi's in Bi₂Se₃ by over half.", "We haven't compared a gradient at Tl, At1 and At2 with measurement, so the known error doesn't cover it.", "The remaining notes are on the crystal's structure and ground state.", "Nearly all the compounds of At from which the hull is built are copies of like elements' compounds, so a missing competing phase is likelier than usual.", "Spin–orbit coupling, left out unless a result names it, is strong in At. In our r²SCAN tests it raised four astatides' formation energies by 0.2 eV per At atom, lowered KAtF₄'s by as much, and narrowed the astatides' gaps by up to 0.9 eV.", "The gap in r²SCAN+rVV10 is typically 20 to 30% too narrow, by our tests.", "With spin–orbit coupling a gap in r²SCAN+rVV10 is usually too narrow, so it needn't be nearer the real one than the gap without."], "values": {"sites": {"Rb1": {"Vzz_1e21_V_per_m2": 1.01, "asymmetry": 0.0, "Vzz_axis": "along c (towards a neighbouring At)", "isotope": "87Rb", "quadrupole_coupling_size_MHz": 3.25, "highest_NQR_line_MHz": 1.62}, "Rb2": {"Vzz_1e21_V_per_m2": 0.044, "asymmetry": 0.0, "Vzz_axis": "along c (towards a neighbouring At)", "isotope": "87Rb", "quadrupole_coupling_size_MHz": 0.142, "highest_NQR_line_MHz": 0.071}, "Tl": {"Vzz_1e21_V_per_m2": -3.54, "asymmetry": 0.0}, "At1": {"Vzz_1e21_V_per_m2": 23.6, "asymmetry": 0.08}, "At2": {"Vzz_1e21_V_per_m2": 13.9, "asymmetry": 0.0}}}, "structure": {"cell": {"a": 7.358, "c": 14.734}, "sites": [["Rb", "2a", 0, 0, 0], ["Rb", "4d", 0, 0.5, 0.25], ["Tl", "2b", 0, 0, 0.5], ["At", "4c", 0, 0.5, 0], ["At", "4e", 0, 0, 0.2573]], "relaxed_in": "r²SCAN+rVV10", "starting_structure": "a guess, made by putting other elements into another crystal's structure, with its cell estimated from like compounds, by learned potentials and a fit to DFT's volumes"}, "ground_state": {"method": "r²SCAN+rVV10", "program": "dft", "energy_above_hull_meV_per_atom": 12, "magnetic_order": "none"}, "run_times": {"this_property": ["r²SCAN+rVV10 single point with electric field gradients (8 atoms, 5×5×5 k-mesh): 30 s on 4 vCPUs (Intel Xeon)."]}}